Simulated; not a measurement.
{"material": "amorphous SiO₂/largely crystalline HfO₂ with an oxide layer of 50% Al and 50% Ca", "family": "dipole layers between amorphous silica and largely crystalline hafnia", "design": {"dopant": "Ca", "codopant": "Al", "share": 50}, "added_cations_1e14_per_cm2": {"Al": 3.63, "Ca": 3.63}, "method": "Learned potentials made this structure. NEP89 quenched the two films, and PET-MAD relaxed them, and then, with every mass set to 25 u, melted the middle of the stack at 5000 K, held it at 3200 K for 4.5 ps, cooled it to 1400 K in 9 ps and then to 100 K, and relaxed it. r²SCAN at 500 eV (PAW, Γ point, dipole correction) then relaxed it for up to 12 steps, towards 0.12 eV/Å. Atoms tagged 0 stayed where the potentials put them, and those tagged 2 moved as one body. The undoped stacks' and crystalline oxides' values were calculated beforehand in the DFT code, with the same PAW files. A threshold shift is the vacuum step of a blank, which is the same stack with a layer of HfO₂, less this stack's.", "check_against_measurements": "This method missed its check: for six elements, differences between mean shifts were 0.32 V off, where 0.25 was allowed and predicting no change gives 0.44. That supports a large change's direction, and not its size. The other quantities are unchecked. Measured with Al alone, in other stacks: +40 mV for each 10¹⁴/cm² (Suarez-Segovia et al., IEEE Electron Device Letters), and +0.12 V for 0.56 nm of its oxide (Zheng et al., IEEE Transactions on Electron Devices, 2022). No measured shift was compared for Ca.", "limits": "There is no silicon channel, gate metal or fixed charge, and the layer was put at the interface by hand. The potentials have no explicit long-range electrostatics. PET-MAD's energies favour large dipoles more than r²SCAN's do, so it probably exaggerates differences between layers. The slab's free faces can set its gap. The melt's height is fixed by an assumed volume for each oxide, which the added thickness mostly repeats.", "note": "This is one small glass. Its step scatters from glass to glass by 0.6 to 1.2 V, depending on the layer, so only the mean of many is a prediction. A state's shares are as the DFT code divides it among the atoms, and another division would give other shares.", "zero_of_the_shifts": "The blank only adds HfO₂ to HfO₂, which should shift nothing, yet its vacuum step lies 0.26 ± 0.05 V from that of the stack with no layer, for an unknown cause. So the zero of these shifts is unsure by about that much, and those from the blank were mostly more negative than the measured ones.", "threshold_shift_of_all_cells_V": {"mean": -0.407, "standard_error": 0.08, "cells": 128, "mean_from_the_stack_with_no_layer": -0.143}, "r2SCAN": {"vacuum_step_hafnia_less_silica_eV": -2.522, "slab_gap_eV": 2.847, "highest_filled_state_shares": {"Si": 0.04, "O": 0.94, "Hf": 0.0, "Al": 0.0, "Ca": 0.02}, "lowest_empty_state_shares": {"Si": 0.0, "O": 0.4, "Hf": 0.59, "Al": 0.0, "Ca": 0.0}, "threshold_shift_V": 1.126, "largest_force_left_eV_per_angstrom": 0.346, "dopants": {"Al": {"effective_coordination_number": 3.92, "oxygen_bond_angstrom": 1.763, "share_of_its_oxygens_on_Si": 0.31, "share_of_its_oxygens_on_Hf": 0.69}, "Ca": {"effective_coordination_number": 4.36, "oxygen_bond_angstrom": 2.327, "share_of_its_oxygens_on_Si": 0.62, "share_of_its_oxygens_on_Hf": 0.31}}, "Si_O_Si_bridges": 45, "oxygens_on_one_Si": 7, "O_O_bonds": 0}, "structure_from_the_learned_potentials": {"cell_angstrom": [10.5, 10.5, 28.0], "elements": "Si O O Si O O O O O O O O O O Si O O O O Si O Si O Si O O O Si O O Si O Si Si O O O O O Si O O Si Si Si Si Si O O O O O O Si Si O O O Si Si Si Si O O O O O O Si Si O O O O Hf O O Hf Hf O O Hf O O O O O Hf Hf O O Hf Hf O O Hf O O O O O Hf O O O Hf Hf Hf O O Hf O O O Hf O O O O O O O O Hf O Hf Hf Hf Hf O O O O O O O O Hf Hf Hf Hf O O O O Al O Al O Ca Ca O O Al O O O O O Al Ca Ca", "tags": "100111110011010010000000101011011001100100010100000110010011110011111001221221222221111112221121211121212221121212221122112211212111221212221111111111111111111111", "positions_angstrom": [[5.482, 5.329, 9.692], [6.033, 1.217, 6.06], [3.886, 8.082, 8.376], [1.859, 2.084, 11.215], [0.648, 1.078, 11.777], [1.23, 6.302, 11.528], [10.12, 0.113, 9.691], [6.943, 4.711, 10.223], [4.447, 2.524, 7.787], [1.002, 2.716, 5.024], [7.277, 4.787, 14.573], [9.422, 4.928, 11.391], [8.086, 0.843, 7.746], [1.362, 7.896, 9.435], [3.244, 1.565, 8.316], [6.092, 9.52, 7.592], [1.306, 3.658, 11.171], [9.304, 9.105, 7.795], [6.905, 5.936, 5.789], [1.547, 9.244, 5.627], [5.449, 5.414, 8.039], [9.769, 4.477, 8.256], [0.288, 3.91, 7.156], [2.596, 6.413, 5.75], [8.164, 2.743, 11.687], [10.462, 9.365, 5.348], [7.692, 9.827, 9.796], [6.982, 0.121, 6.762], [4.785, 7.632, 12.944], [4.293, 4.426, 10.184], [2.14, 1.703, 5.638], [8.392, 5.59, 17.02], [4.99, 8.074, 11.316], [4.805, 9.402, 8.563], [7.857, 9.764, 5.694], [8.984, 3.444, 9.237], [1.331, 3.486, 14.578], [8.753, 5.523, 7.566], [1.642, 5.239, 5.152], [5.869, 4.106, 14.274], [5.622, 3.816, 5.888], [9.032, 7.354, 5.731], [8.516, 5.862, 6.002], [7.055, 2.053, 12.642], [4.952, 2.414, 6.236], [10.324, 10.266, 11.265], [9.152, 8.893, 6.16], [4.192, 6.049, 5.731], [2.104, 0.169, 5.086], [2.278, 7.878, 5.045], [9.487, 4.816, 5.141], [2.563, 1.766, 9.79], [0.692, 8.919, 11.72], [5.515, 5.344, 6.403], [2.284, 7.912, 8.127], [5.114, 9.365, 10.163], [2.138, 6.531, 7.305], [2.01, 1.713, 7.274], [8.826, 10.285, 8.76], [1.715, 7.797, 10.998], [0.453, 5.03, 10.843], [8.295, 3.98, 10.643], [3.814, 0.082, 8.154], [1.738, 9.137, 7.231], [0.301, 5.263, 9.26], [8.9, 10.082, 12.035], [5.453, 6.788, 10.419], [2.852, 2.001, 12.453], [7.357, 9.939, 11.359], [0.465, 4.179, 5.566], [3.65, 2.209, 5.289], [6.601, 8.671, 11.958], [7.346, 10.185, 22.91], [2.098, 3.174, 22.928], [7.713, 8.506, 18.822], [2.099, 10.179, 22.915], [4.542, 6.671, 22.977], [2.419, 8.412, 18.84], [5.971, 3.174, 21.436], [9.786, 3.178, 22.974], [7.346, 3.182, 22.904], [0.726, 10.18, 21.444], [9.788, 6.681, 22.967], [1.082, 8.217, 17.316], [5.86, 4.982, 17.465], [9.102, 8.388, 17.298], [3.49, 3.204, 19.087], [4.819, 3.23, 17.541], [7.453, 5.049, 18.755], [2.098, 6.681, 22.926], [4.542, 3.169, 22.971], [0.728, 3.181, 21.453], [2.311, 4.895, 18.853], [5.402, 3.003, 15.428], [10.111, 4.929, 21.158], [4.967, 10.181, 17.539], [2.134, 8.427, 20.964], [1.019, 10.114, 19.174], [6.288, 10.258, 19.265], [5.468, 10.386, 15.521], [7.383, 8.429, 20.959], [10.125, 6.665, 17.68], [10.109, 8.43, 21.152], [0.994, 6.6, 19.301], [2.138, 4.932, 20.971], [8.641, 8.43, 22.541], [3.39, 1.422, 22.549], [7.56, 1.513, 18.888], [3.214, 4.634, 16.934], [7.384, 4.937, 20.955], [2.36, 1.372, 18.841], [4.541, 10.172, 22.974], [8.781, 6.684, 19.206], [9.787, 10.18, 22.967], [8.637, 1.429, 22.538], [7.381, 1.43, 20.952], [0.698, 1.568, 17.428], [6.28, 6.759, 19.26], [10.11, 1.432, 21.154], [4.855, 1.422, 21.152], [3.522, 10.205, 19.132], [6.233, 3.203, 19.26], [4.86, 4.926, 21.161], [3.39, 8.421, 22.55], [8.771, 3.153, 18.465], [5.034, 6.904, 17.468], [8.638, 4.929, 22.541], [10.458, 9.979, 17.274], [5.972, 10.175, 21.441], [1.004, 3.144, 19.412], [8.788, 0.01, 18.481], [3.745, 1.419, 17.277], [2.134, 1.434, 20.964], [4.858, 8.423, 21.159], [0.646, 4.676, 17.485], [7.348, 6.68, 22.92], [7.45, 1.569, 14.143], [0.729, 6.68, 21.449], [5.977, 6.676, 21.446], [3.393, 4.922, 22.554], [1.633, 5.048, 15.538], [6.342, 8.511, 17.394], [3.499, 6.574, 18.855], [3.773, 8.571, 17.302], [6.432, 1.575, 17.224], [10.459, 3.075, 18.013], [3.234, 8.111, 11.235], [6.268, 1.415, 15.42], [5.111, 7.024, 15.526], [10.477, 8.078, 14.265], [6.425, 8.541, 14.344], [4.561, 4.991, 13.958], [2.355, 6.555, 14.456], [4.073, 6.673, 14.183], [10.324, 6.087, 15.512], [6.538, 0.773, 11.806], [0.282, 10.131, 15.341], [5.894, 3.187, 12.886], [8.346, 7.48, 14.524], [8.441, 5.925, 15.255], [1.419, 1.367, 14.212], [3.675, 4.047, 12.134]]}, "structure_after_r2SCAN": {"cell_angstrom": [10.5, 10.5, 28.0], "elements": "Si O O Si O O O O O O O O O O Si O O O O Si O Si O Si O O O Si O O Si O Si Si O O O O O Si O O Si Si Si Si Si O O O O O O Si Si O O O Si Si Si Si O O O O O O Si Si O O O O Hf O O Hf Hf O O Hf O O O O O Hf Hf O O Hf Hf O O Hf O O O O O Hf O O O Hf Hf Hf O O Hf O O O Hf O O O O O O O O Hf O Hf Hf Hf Hf O O O O O O O O Hf Hf Hf Hf O O O O Al O Al O Ca Ca O O Al O O O O O Al Ca Ca", "tags": "100111110011010010000000101011011001100100010100000110010011110011111001221221222221111112221121211121212221121212221122112211212111221212221111111111111111111111", "positions_angstrom": [[5.464, 5.337, 9.7], [6.033, 1.217, 6.06], [3.886, 8.082, 8.376], [1.987, 2.259, 11.201], [0.883, 1.127, 11.75], [1.132, 6.293, 11.543], [10.261, 0.115, 9.635], [6.853, 4.525, 10.172], [4.447, 2.524, 7.787], [1.002, 2.716, 5.024], [7.545, 5.225, 14.312], [9.296, 4.92, 11.346], [8.086, 0.843, 7.746], [1.409, 7.905, 9.464], [3.244, 1.565, 8.316], [6.092, 9.52, 7.592], [1.196, 3.71, 11.081], [9.304, 9.105, 7.795], [6.905, 5.936, 5.789], [1.547, 9.244, 5.627], [5.449, 5.414, 8.039], [9.769, 4.477, 8.256], [0.288, 3.91, 7.156], [2.596, 6.413, 5.75], [8.277, 2.579, 11.535], [10.462, 9.365, 5.348], [7.784, 10.117, 9.881], [6.982, 0.121, 6.762], [4.838, 8.339, 12.843], [4.182, 4.64, 10.288], [2.14, 1.703, 5.638], [8.49, 6.212, 16.828], [5.191, 8.118, 11.23], [4.805, 9.402, 8.563], [7.857, 9.764, 5.694], [9.007, 3.405, 9.194], [1.463, 4.06, 14.376], [8.753, 5.523, 7.566], [1.642, 5.239, 5.152], [6.147, 4.531, 13.947], [5.622, 3.816, 5.888], [9.032, 7.354, 5.731], [8.516, 5.862, 6.002], [7.305, 2.103, 12.727], [4.952, 2.414, 6.236], [10.611, 10.312, 11.186], [9.152, 8.893, 6.16], [4.192, 6.049, 5.731], [2.104, 0.169, 5.086], [2.278, 7.878, 5.045], [9.487, 4.816, 5.141], [2.647, 1.822, 9.801], [1.008, 9.0, 11.691], [5.515, 5.344, 6.403], [2.284, 7.912, 8.127], [5.076, 9.407, 10.174], [2.138, 6.531, 7.305], [2.01, 1.713, 7.274], [8.902, 10.337, 8.749], [1.83, 7.707, 10.999], [0.321, 5.064, 10.813], [8.253, 3.898, 10.568], [3.814, 0.082, 8.154], [1.738, 9.137, 7.231], [0.231, 5.344, 9.245], [9.227, 10.006, 12.042], [5.694, 6.812, 10.384], [2.948, 2.448, 12.446], [7.642, 9.908, 11.454], [0.465, 4.179, 5.566], [3.65, 2.209, 5.289], [6.91, 8.549, 11.777], [7.483, 10.863, 22.726], [2.235, 3.852, 22.743], [7.792, 9.172, 18.622], [2.235, 10.856, 22.731], [4.678, 7.349, 22.792], [2.508, 9.062, 18.648], [6.107, 3.852, 21.252], [9.922, 3.856, 22.789], [7.482, 3.859, 22.719], [0.862, 10.857, 21.259], [9.924, 7.359, 22.783], [1.169, 8.888, 17.141], [5.937, 5.638, 17.326], [9.18, 9.058, 17.111], [3.598, 3.882, 18.919], [4.89, 3.906, 17.343], [7.556, 5.699, 18.562], [2.235, 7.359, 22.742], [4.678, 3.847, 22.787], [0.864, 3.858, 21.268], [2.402, 5.558, 18.657], [5.567, 3.651, 15.261], [10.247, 5.607, 20.974], [5.031, 10.851, 17.392], [2.271, 9.104, 20.779], [1.117, 10.794, 18.996], [6.391, 10.911, 19.104], [5.416, 11.066, 15.378], [7.519, 9.106, 20.774], [10.209, 7.336, 17.474], [10.246, 9.108, 20.968], [1.099, 7.275, 19.11], [2.274, 5.609, 20.786], [8.777, 9.107, 22.356], [3.527, 2.099, 22.364], [7.652, 2.182, 18.716], [3.27, 5.235, 16.735], [7.521, 5.614, 20.77], [2.448, 2.055, 18.65], [4.678, 10.849, 22.79], [8.886, 7.344, 19.002], [9.924, 10.857, 22.782], [8.774, 2.107, 22.353], [7.518, 2.108, 20.768], [0.794, 2.244, 17.224], [6.394, 7.448, 19.066], [10.246, 2.11, 20.969], [4.991, 2.1, 20.968], [3.606, 10.88, 18.948], [6.347, 3.868, 19.093], [4.996, 5.603, 20.977], [3.527, 9.099, 22.365], [8.866, 3.807, 18.285], [5.137, 7.573, 17.285], [8.774, 5.607, 22.356], [10.531, 10.641, 17.11], [6.108, 10.853, 21.257], [1.098, 3.807, 19.218], [8.871, 0.679, 18.3], [3.785, 2.097, 17.083], [2.271, 2.112, 20.78], [4.994, 9.101, 20.974], [0.705, 5.351, 17.314], [7.484, 7.358, 22.736], [7.743, 1.907, 14.287], [0.865, 7.358, 21.265], [6.113, 7.353, 21.262], [3.53, 5.6, 22.37], [1.668, 5.632, 15.33], [6.427, 9.196, 17.181], [3.594, 7.22, 18.648], [3.864, 9.221, 17.123], [6.453, 2.194, 17.107], [10.547, 3.743, 17.819], [3.389, 7.56, 11.192], [6.341, 2.023, 15.326], [5.209, 7.528, 15.35], [10.241, 8.846, 14.016], [6.403, 9.245, 14.228], [4.978, 5.508, 13.439], [2.639, 6.782, 14.089], [4.338, 7.086, 13.926], [10.408, 6.766, 15.267], [6.831, 0.592, 12.282], [0.324, 10.764, 15.191], [6.205, 3.302, 12.837], [8.258, 8.087, 14.46], [8.514, 6.497, 15.052], [1.703, 1.894, 14.282], [3.168, 4.777, 12.166]]}, "run_times": ["melt and quench of 2 cells with the learned potential PET-MAD, 64 runs (162 atoms): 1,917 to 4,628 s each on 4 vCPUs (AMD EPYC, Intel Xeon).", "r²SCAN relaxation, 128 runs (162 atoms): 103 to 1,247 s each on 16 vCPUs (AMD EPYC, Intel Xeon).", "HSE06 single point, 4 runs (162 atoms): 404 to 486 s each on 16 vCPUs (AMD EPYC)."]}